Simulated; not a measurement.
{"formula": "(H3O)BF4", "space_group": "P-1", "property": "spin–orbit splittings at the band edges", "method": {"name": "r²SCAN with spin–orbit coupling", "program": "dft", "known_error": "In our tests on 11 semiconductors with no atom heavier than tellurium, r²SCAN's split-off energies were typically 5% under the measured ones (in Carrier and Wei, arXiv:cond-mat/0403409), while its gaps are usually too narrow, and its spin splittings have had only one test against measurement (Sakano et al., arXiv:1205.3005)."}, "notes": ["The bands, and so the gap, were made self-consistent with spin–orbit coupling, with no atom moved.", "The crystal has an inversion, which with time reversal keeps every level twofold, so no band's spins are split.", "Coordinates of k are in the reciprocal axes of the conventional cell.", "The remaining notes are on the crystal's structure and ground state.", "In a crystal of molecules, the gap in r²SCAN+rVV10 was typically 35 to 45% narrower than by G₀W₀ in our tests."], "caution": "The crystal's structure or ground state is in some doubt; see the notes after the results.", "structure": {"cell": {"a": 4.369, "b": 5.927, "c": 6.164, "alpha": 79.58, "beta": 80.3, "gamma": 85.17}, "sites": [["H", "2i", 0.0395, 0.3388, 0.2979], ["H", "2i", 0.1356, 0.8092, 0.8395], ["H", "2i", 0.2482, 0.8186, 0.5699], ["B", "2i", 0.4377, 0.7099, 0.2018], ["O", "2i", 0.0674, 0.8047, 0.6935], ["F", "2i", 0.2599, 0.5307, 0.3328], ["F", "2i", 0.2592, 0.8452, 0.0524], ["F", "2i", 0.2916, 0.3776, 0.9091], ["F", "2i", 0.5022, 0.848, 0.3525]], "relaxed_in": "r²SCAN+rVV10", "starting_structure": "a measured one from the Crystallography Open Database"}, "values": {"r²SCAN_gap_without_the_coupling_eV": 8.87, "r²SCAN_gap_with_the_coupling_eV": 8.87, "valence_top_at": "near k = (0.42, 0.29, 0.37)", "conduction_bottom_at": "Γ", "valence_spin_splitting_meV": 0, "valence_spin_splitting_coefficient_α_eV_Å": 0, "conduction_spin_splitting_meV": 0, "conduction_spin_splitting_coefficient_α_eV_Å": 0}, "ground_state": {"method": "r²SCAN+rVV10", "program": "dft", "energy_above_hull_meV_per_atom": 0, "magnetic_order": "none"}, "notes_on_the_results": {"notes": ["Without the coupling, neither edge is a threefold level that lies clear of the other bands, so no split-off energy is given.", "The remaining notes are on the crystal's structure and ground state.", "Its volume ends 13% smaller and its cell's a ends 8% shorter than in the measured structure from which it began. The calculation leaves out thermal and zero-point expansion."]}, "run_times": {"this_property": ["r²SCAN single point (18 atoms, 64 k-points): 9 s on 4 vCPUs (AMD EPYC).", "r²SCAN single point (18 atoms, 270 k-points): 8 s on 16 vCPUs (AMD EPYC).", "r²SCAN single point with band energies (18 atoms, 64 k-points, bands at 215 k-points): 9 s on 16 vCPUs (AMD EPYC).", "r²SCAN single point with band energies (18 atoms, 64 k-points, bands at 22 k-points): 11 s on 4 vCPUs (AMD EPYC).", "r²SCAN+SOC single point with band energies (18 atoms, 64 k-points, with a search for the band edges over many further k-points): 12 s on 16 vCPUs (AMD EPYC).", "Together these used 9.1 vCPU-minutes."]}}